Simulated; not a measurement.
{"formula": "V4MoFe3", "space_group": "Pmmm", "property": "optical response and colour of a metal", "method": {"name": "r²SCAN", "program": "dft", "known_error": "In our tests on 21 metals, its reflectance near 633 nm missed the measured one by 4 percentage points in the median, but by 19 to 28 in copper, TiN and AuAl₂, and in an earlier test by 38 in VN."}, "notes": ["The spectrum is that of independent particles, without local fields or spin–orbit coupling. The free electrons' damping isn't calculated, but taken as 0.1 eV. The transitions between bands are smeared by 0.1 eV, and their lifetimes, which would smooth peaks and dips, are left out.", "A reflectance is a flat surface's at normal incidence, and the colour is that of its mirror reflection in daylight. They and ε are means over polarisations. The film is free-standing and has that mean ε, and the sunlight is AM1.5G. The sphere is far smaller than the wavelength, and a value for a range is a mean over photon energy. The dip is the lowest clear local minimum from 390 to 750 nm, and its place is only rough.", "These are the figures of the magnetic order that is given, and can change much with that order. The plasma energy and colour can be far off if the moments are false.", "The lowest plasmon is taken as the first energy at which ε₁ rises through zero with an ε₂ under 2, or under 5 if that zero is sharp. The strongest peak of energy loss can lie far higher. Over 8 eV ε₁ often grazes zero, so the plasmon can be many eV wide, and another zero could have counted. Its energy hasn't been tested against measurement.", "The remaining notes are on the crystal's structure and ground state.", "r²SCAN puts the magnetic metals Cr, Fe and Co too low in energy beside many of their compounds, so one that has been made can seem unstable, most of all where that element is among its competing phases.", "r²SCAN can give a metal moments that are too large, or that the real one lacks, and can choose the wrong order."], "structure": {"cell": {"a": 2.992, "b": 4.186, "c": 8.379}, "sites": [["V", "1a", 0, 0, 0], ["V", "1c", 0, 0, 0.5], ["V", "2r", 0, 0.5, 0.2549], ["Mo", "1f", 0.5, 0.5, 0], ["Fe", "1h", 0.5, 0.5, 0.5], ["Fe", "2s", 0.5, 0, 0.2535]], "relaxed_in": "r²SCAN", "starting_structure": "a calculated one from the Alexandria database"}, "values": {"unscreened_plasma_energy_of_free_electrons_eV": 4.9, "least_unscreened_plasma_energy_over_polarisations_eV": 4.63, "polarisation_of_plasmon_and_onset": "none, as they are those of the mean ε", "lowest_plasmon_eV": 15.82, "interband_onset_eV": null, "reflectance_percent": {"450 nm": 56, "550 nm": 54, "633 nm": 54, "650 nm": 54}, "permittivity_at_633_nm": {"ε1": 4.7, "ε2": 24}, "dip_in_reflectance": {"wavelength_nm": 600, "reflectance_percent": 54}, "interband_ε2": {"0.5 eV": 52, "0.75 eV": 42, "1 eV": 39, "1.25 eV": 34, "1.5 eV": 27, "2 eV": 24, "3 eV": 24, "5 eV": 9.8}, "colour_CIELAB": {"L*": 79, "a*": 0, "b*": -1, "C*": 1}, "sunlight_absorbed_by_an_opaque_piece_percent": 40, "daylight_through_a_10_nm_film_percent": 17, "width_of_hyperbolic_range_eV": 0.0, "absorption_of_a_small_sphere_in_water_um2_per_um3": {"400 to 700 nm": 9.6, "700 to 1350 nm": 4.6}, "mean_interband_ε2_from_800_to_2500_nm": 38}, "ground_state": {"method": "r²SCAN", "program": "dft", "energy_above_hull_meV_per_atom": 53, "magnetic_order": "ferrimagnetic"}, "notes_on_the_results": {"notes": ["The free electrons' plasma energy is 4.90 eV (5.0 along a, 5.1 along b and 4.6 along c). The mean ε₁ first rises through zero at 1.53 eV, but with an ε₂ of 27 that is too damped to count as a plasmon. The lowest zero that is sharp, or has little loss, is the plasmon at 15.82 eV.", "The mean ε₂ of the transitions between bands is already over 1 at 0.3 eV, the lowest energy that is looked at, so no onset is given. A clear window, in which it stays under 1 just above the plasmon, is looked for only where the plasmon lies under 5 eV.", "The absorption of a small sphere of it in water has no strong, clear peak between 0.5 and 5 eV, but rises to 46 μm² per μm³ by 5 eV. The sphere's plasmon needs ε₁ near −3.5 and a small ε₂.", "From 3.14 eV to 3.36 eV, ε₁ is negative for one polarisation and positive for another, and that is the widest of several such stretches. But to count as hyperbolic it has to be larger in size than ε₂ in both, and no such range is 0.05 eV wide. Within that stretch it comes nearest at 3.22 eV, where ε is 0.54 + 24i along a, 0.54 + 24i along b and −0.61 + 25i along c."]}, "run_times": {"this_property": ["r²SCAN single point with independent-particle optics (8 atoms, 840 k-points, 420-point k-mesh for the optics, 135 bands, k·p interpolation between the k-points, spin-polarised): 69 s on 16 vCPUs (AMD EPYC)."]}}